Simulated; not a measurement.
{"formula": "BeZnSn2As4", "space_group": "I-4", "property": "point defect", "of": {"defect": "Sb on Sn's site", "site": ["Sn", "2d", 0, 0.5, 0.75]}, "method": {"name": "r²SCAN supercell at one k-point, searched from several starting structures in PBEsol, corrected for its size, and set against HSE06's band edges", "program": "VASP 6.6.1, with our DFT code for the band edges and the permittivity, and pydefect 0.10.1 for the correction", "known_error": "Twenty donors' levels were 0.15 eV from measured ones on average, but the seven deeper than 0.1 eV were 0.4 off and the worst 1.4; formation energies were 0.5 eV off for Schottky and Frenkel pairs, nearly all in halides, and a like calculation of neutral oxygen vacancies was 0.8 eV off."}, "notes": ["Charges from +1 to −1 were calculated, in a supercell of 48 atoms whose images lie 10.7 Å apart. There, at one mean-value k-point, away from Γ, VASP relaxed eleven defect structures with PBEsol, and then, with r²SCAN, the best at each charge that the defect held. A relaxation stops, often at its first step in the second functional, once it is predicted to gain under 4 meV more in the first or 8 meV in the second, and that gain is counted. One that runs out of steps may have up to 50 meV left. The size correction (after Kumagai and Oba) uses a static permittivity of 14.3 to 14.4 by axis. Of two sites it is on the one that is lowest at a charge of +1, by 0.11 eV in PBEsol. Its other charges were started only there, and on another site its levels may differ.", "Only the nearest neighbours are listed, so longer bonds may be left out.", "The remaining notes are on the crystal's structure and ground state.", "With spin–orbit coupling a gap in r²SCAN is usually too narrow, so it needn't be nearer the real one than the gap without."], "caution": "Some of these results are doubtful; see the notes after them.", "values": {"host_band_gap_eV": 1.15, "stable_charges": [1, 0], "transition_levels": [{"charges": "+1/0", "above_valence_band_eV": 0.89, "below_conduction_band_eV": 0.26}], "formation_energy_with_fermi_level_at_valence_band_top_eV": {"+1": 0.16, "0": 1.04}, "formation_energy_with_fermi_level_in_mid_gap_eV": 0.73, "growth_for_these_energies": {"favours_the_defect": "most", "chemical_potentials_from_elements_at_0_K_eV": {"Sb": 0.0, "Sn": -0.29}, "in_equilibrium_with": ["the phases into which the crystal would decompose, in its place", "elemental Sb", "solid BeSnAs₂ from the Materials Project", "solid BeAs₂ (structure by analogy)"]}, "unpaired_electrons": {"+1": 0, "0": 1}, "capture_of_a_carrier": {"charge_before": 0, "captures": "hole", "zero_phonon_line_eV": 0.89, "relaxation_energy_eV": 0.15, "mean_phonon_energy_meV": 25, "huang_rhys_factor": 5.9, "classical_barrier_to_nonradiative_capture_eV": 0.93, "emission_peak_if_radiative_eV": 0.74, "emission_width_at_300_K_eV": 0.21}}, "structure": {"cell": {"a": 5.73, "c": 11.554}, "sites": [["Be", "2a", 0, 0, 0], ["Zn", "2c", 0, 0.5, 0.25], ["Sn", "2b", 0, 0, 0.5], ["Sn", "2d", 0, 0.5, 0.75], ["As", "8g", 0.2119, 0.2362, 0.1197]], "relaxed_in": "r²SCAN", "starting_structure": "a calculated one from the Open Quantum Materials Database"}, "ground_state": {"method": "r²SCAN", "program": "our DFT code", "energy_above_hull_meV_per_atom": 5, "magnetic_order": "none"}, "notes_on_the_results": {"notes": ["Aligned by the mean electrostatic potential, HSE06's valence-band top lies 0.19 eV below r²SCAN's, and its conduction-band bottom 0.17 eV above r²SCAN's, whose gap is 0.79 eV with the supercell's settings. These values leave out spin–orbit coupling, which narrows the ground state's gap by 0.11 eV. Unless it is said below, a deep level stays put while those edges move, so its depth changes by that edge's shift.", "No negative state was found to be stable in the gap (though the crossing (0/−1) lies only 0.05 eV inside the conduction band).", "At a charge of +1, it has 4 As at 2.63 Å, where Sn had 4 As at 2.61 Å. At a charge of 0, with one unpaired electron and 72% of the atoms' spin on four As and one Sb, it has 4 As at 2.70 Å, where Sn had 4 As at 2.61 Å.", "These energies put the crystal 5 meV per atom above its competing phases of other formulas, which is within the functional's error, so it is taken as level with them, which narrows the chemical potentials' range or fixes them.", "At a charge of 0 the defect can capture a hole from the valence-band top, which frees 0.89 eV. The atoms then move, by 1.8 amu^½ Å in mass-weighted distance, and give 0.15 eV to phonons, so the emission peaks at 0.74 eV. Of that relaxation, 0.02 eV is the correction for the cell's size, mostly for the ions' polarisation beyond it. The motion and its forces are only those within the cell. By the forces that set off that motion, the phonons' mean energy is 25 meV, and so the Huang–Rhys factor is 5.9. That makes the band 0.14 eV wide at half its height in the cold, and 0.21 eV at 300 K. The two states' parabolas cross 0.93 eV up, which is the classical barrier to capture without light. Any error in HSE06's gap passes into these energies. Stiff modes rule the phonons' mean energy, so the Huang–Rhys factor is a lower bound. In our tests in GaN, this method's emission peaks were 0.15 to 0.9 eV too low.", "These numbers aren't settled, and are only for information. With the Fermi level at the valence-band top, the formation energy came out at 2.24 eV at a charge of −1.", "The remaining notes are on the crystal's structure and ground state.", "At its size, the gap in r²SCAN is typically 20 to 40% too narrow, by our tests, and can be under half the real one."]}, "run_times": {"this_property": ["Our DFT code, r²SCAN single point (8 atoms, 4×4×4 k-mesh): 10 s on 4 vCPUs (Intel Xeon Platinum 8488C).", "Our DFT code, HSE06 single point with band energies (8 atoms, 75 k-points, bands at 2 k-points): 56 s on 16 vCPUs (AMD EPYC).", "Our DFT code, r²SCAN single point with band energies (8 atoms, 5×5×5 k-mesh, bands at 4 k-points): 11 s on 4 vCPUs (Intel Xeon Platinum 8488C).", "Our DFT code, r²SCAN DFPT Γ-point phonons, permittivity and Born charges with their ground state (8 atoms, 200 k-points, further k-points of its own for the field's response): 5.3 min on 4 vCPUs (Intel Xeon 6975P-C).", "pydefect, finite-size charge corrections, 14 runs: 2 to 3 s each on 4 vCPUs, summing to 29 s.", "Its runs, timed or not, include those on the perfect crystal, and any on an element, but not those behind its hull of competing phases."]}}